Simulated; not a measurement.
{"formula": "La3TeI7", "space_group": "P3m1", "property": "Bader charges", "method": {"name": "r²SCAN+rVV10, with Bader's analysis of the density", "program": "our DFT code", "known_error": "In our tests on over 100 crystals, our DFT code's and VASP's mean charges of an element differed by 0.01 e in the median, and by about 0.3 e at most, in perchlorates, where our DFT code's match a calculation with all the electrons."}, "notes": ["A Bader charge is not an oxidation state: in a salt it's usually smaller, and in an alloy it also counts how the atoms share the space.", "Our own script averages the atoms' charges, and gives any maximum of the density on a bond between two like atoms of a non-metal or metalloid to those atoms.", "The values leave out spin–orbit coupling.", "The remaining notes are on the crystal's structure and ground state.", "The gap of a halide in r²SCAN+rVV10 is typically 25 to 35% too narrow, by our tests.", "With spin–orbit coupling a gap in r²SCAN+rVV10 is usually too narrow, so it needn't be nearer the real one than the gap without."], "structure": {"cell": {"a": 9.173, "c": 6.939}, "sites": [["La", "3d", 0.162, 0.838, 0], ["Te", "1a", 0, 0, 0.2513], ["I", "1b", "1/3", "2/3", 0.7282], ["I", "3d", 0.4984, 0.5016, 0.2481], ["I", "3d", 0.8338, 0.1662, 0.7375]], "relaxed_in": "r²SCAN+rVV10", "starting_structure": "a calculated one from the Alexandria database"}, "values": {"mean_charges_e": {"La": 1.84, "Te": -1.05, "I": -0.64}, "mean_basin_volumes_Å3": {"La": 23.3, "Te": 52.3, "I": 53.8}}, "ground_state": {"method": "r²SCAN+rVV10", "program": "our DFT code", "energy_above_hull_meV_per_atom": 96, "magnetic_order": "none"}, "run_times": {"this_property": ["Our DFT code, r²SCAN+rVV10 single point with Bader charges (11 atoms, 96 k-points): 84 s on 4 vCPUs (Intel Xeon)."]}}